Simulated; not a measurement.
{"formula": "CaY3Co", "space_group": "Pm-3m", "property": "a calculation that gave no result", "of": {"calculation": "the spins' linear response", "settings": {"transition": "Néel", "functional": "r2SCAN"}}, "method": {"name": "the spins' linear response, for the crystal as relaxed in r²SCAN", "program": "dft"}, "notes": ["The remaining notes are on the crystal's structure and ground state.", "r²SCAN puts the magnetic metals Cr, Fe and Co too low in energy beside many of their compounds, so one that has been made can seem unstable, most of all where that element is among its competing phases.", "r²SCAN can give a metal moments that are too large, or that the real one lacks, and can choose the wrong order."], "structure": {"cell": {"a": 5.358}, "sites": [["Ca", "1a", 0, 0, 0], ["Y", "3c", 0, 0.5, 0.5], ["Co", "1b", 0.5, 0.5, 0.5]], "relaxed_in": "r²SCAN", "starting_structure": "a calculated one from the Alexandria database"}, "ground_state": {"method": "r²SCAN", "program": "dft", "energy_above_hull_meV_per_atom": 77, "magnetic_order": "antiferromagnetic"}, "notes_on_the_results": {"notes": ["The calculation in r²SCAN gave no ordering temperature. The response couldn't be completed, as happens where a moment dies on the finer mesh or the state is unstable, so there are no values."]}, "run_times": {"this_calculation": ["r²SCAN single point (10 atoms, 75 k-points, spin-polarised, light settings): 20 s on 4 vCPUs (Intel Xeon).", "r²SCAN single point with exchange couplings, stopped by an error (10 atoms, 405 k-points, spin-polarised): 33 s on 16 vCPUs (AMD EPYC).", "Together these used 10 vCPU-minutes."]}}